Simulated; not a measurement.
{"formula": "YNiSi", "space_group": "I4_1md", "property": "Bader charges", "method": {"name": "r²SCAN, with Bader's analysis of the density", "program": "our DFT code", "known_error": "In our tests on over 100 crystals, our DFT code's and VASP's mean charges of an element differed by 0.01 e in the median, and by about 0.3 e at most, in perchlorates, where our DFT code's match a calculation with all the electrons."}, "notes": ["A Bader charge is not an oxidation state: in a salt it's usually smaller, and in an alloy it also counts how the atoms share the space.", "Our own script averages the atoms' charges, and gives any maximum of the density on a bond between two like atoms of a non-metal or metalloid to those atoms.", "Electrons between the atoms, as in an electride, count as an atom's unless the density has a maximum there."], "structure": {"cell": {"a": 3.997, "c": 13.545}, "sites": [["Y", "4a", 0, 0, 0], ["Ni", "4a", 0, 0, 0.4127], ["Si", "4a", 0, 0, 0.5816]], "relaxed_in": "r²SCAN", "starting_structure": "a calculated one from the Alexandria database"}, "values": {"mean_charges_e": {"Y": 1.75, "Ni": -1.02, "Si": -0.73}, "mean_basin_volumes_Å3": {"Y": 15.1, "Ni": 18.4, "Si": 20.6}}, "ground_state": {"method": "r²SCAN", "program": "our DFT code", "energy_above_hull_meV_per_atom": 0, "magnetic_order": "none"}, "run_times": {"this_property": ["Our DFT code, r²SCAN single point with Bader charges (6 atoms, 800 k-points): 23 s on 4 vCPUs (AMD EPYC)."]}}